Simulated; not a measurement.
{"formula": "Li2FeRh3O8", "space_group": "R-3m", "property": "plasma frequency and Fermi velocity", "method": {"name": "r²SCAN+U (U = 2.5 eV on Fe)", "program": "The DFT code and BoltzTraP2 26.3.1", "known_error": "In our tests on 28 metals, its plasma frequencies missed the measured ones by 13% in the median and were mostly too high, most of all in the magnets Fe and FeSn, at 1.7 and 2.6 times the measured."}, "notes": ["BoltzTraP2 interpolated the bands from 1024 irreducible k-points. The sums over the Fermi surface are at 300 K, without spin–orbit coupling. The plasma frequency is Drude's, unscreened. All electrons are taken to have one mean free path λ, which isn't calculated. Correlations that make electrons heavier are left out.", "These figures depend on the U, and this method can leave a real Mott insulator metallic.", "These are the figures of the magnetic order that is given, and can change much with that order.", "The remaining notes are on the crystal's structure and ground state.", "r²SCAN+U can choose the wrong magnetic order, or give one to a crystal that really has none."], "caution": "The crystal's structure or ground state is in some doubt; see the notes after the results.", "structure": {"cell": {"a": 6.062, "c": 14.3}, "sites": [["Li", "6c", 0, 0, 0.3812], ["Fe", "3a", 0, 0, 0], ["Rh", "9d", 0.5, 0, 0.5], ["O", "6c", 0, 0, 0.2363], ["O", "18h", 0.1516, 0.8484, 0.089]], "relaxed_in": "r²SCAN+U (U = 2.5 eV on Fe)", "starting_structure": "a guess, made by putting other elements into another crystal's structure, and relaxing or resizing it with learned potentials"}, "values": {"plasma_frequency_eV": 0.95, "rms_fermi_velocity_1e5_m_per_s": 0.91, "resistivity_times_mean_free_path_1e-16_ohm_m2": 53.9, "lowest_plasma_frequency_eV": 0.67, "highest_plasma_frequency_eV": 1.06, "resistivity_times_mean_free_path_along_best_axis_1e-16_ohm_m2": 43.4, "resistivity_times_mean_free_path_along_worst_axis_1e-16_ohm_m2": 104, "spin_polarisation_of_current_percent": -100}, "ground_state": {"method": "r²SCAN+U", "program": "dft", "energy_above_hull_meV_per_atom": 32, "magnetic_order": "ferromagnetic"}, "notes_on_the_results": {"notes": ["The plasma frequency is 1.06 eV in the ab plane and 0.67 along c, with a root mean square of 0.95.", "The resistivity times λ is 43.4 × 10⁻¹⁶ Ω m² in the ab plane and 104 along c, with a harmonic mean of 53.9.", "The mean plasma frequency is 0.04 eV for the majority spin and 0.95 eV for the minority spin, which add in squares. In these sums the two spins have 0.00 and 0.45 states per eV and atom. With one relaxation time, the current's spin polarisation is 100%, in favour of the minority spin.", "The remaining notes are on the crystal's structure and ground state.", "The ground state's Fermi level lies about 0.7 eV below a gap of about 1.3 eV, with 2 holes between them for every 14 atoms.", "The crystal comes out as a metal with its U, which suits insulators: a U favours moments, and an order of charges or orbitals that would open a gap can be missed.", "The ground state leaves out spin–orbit coupling, which is strong on Rh, and can change or remove the moments, and with them the order and any gap."]}, "run_times": {"this_property": ["r²SCAN+U single point with band energies, 8 runs (14 atoms, 676 k-points, spin-polarised): from 16 s (bands at 65 k-points) to 70 s (bands at 512 k-points) on 16 vCPUs (Intel Xeon), summing to 5.3 min.", "BoltzTraP2, band interpolation and Boltzmann transport, 4 runs (14 atoms): from 6 s (11 bands, 65 irreducible k-points) to 14 s (12 bands, 1,024 irreducible k-points) on 4 vCPUs (Intel Xeon), summing to 33 s.", "Together these used 87 vCPU-minutes."]}}